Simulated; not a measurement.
{"formula": "InAlAs2", "space_group": "R3m", "property": "point defect", "of": {"defect": "Sn on In's site"}, "method": {"name": "HSE06 supercell at one k-point, with the atoms held where r²SCAN+rVV10 left them after a search in PBEsol, and corrected for its size", "program": "VASP 6.6.1, with our DFT code for the band gap and the permittivities, and pydefect 0.10.1 for the correction", "known_error": "Twenty donors' levels were 0.13 eV from measured ones on average, but the eight deeper than 0.1 eV were 0.3 off and the worst 1.2."}, "notes": ["Charges from +1 to −1 were calculated, in a supercell of 48 atoms whose images lie 11.0 Å apart. There, at one mean-value k-point, away from Γ, VASP relaxed eleven defect structures with PBEsol, and then, with r²SCAN+rVV10, the best at each charge that the defect held. A relaxation stops, often at its first step in the second functional, once it is predicted to gain under 4 meV more in the first or 8 meV in the second, and that gain is counted. One that runs out of steps may have up to 50 meV left. The size correction (after Kumagai and Oba) uses a static permittivity of 12.2.", "Only the nearest neighbours are listed, so longer bonds may be left out.", "A shallow level's depth isn't the hybrid's own, since the model takes its mass and permittivity from the study in r²SCAN."], "caution": "The crystal's structure or ground state is in some doubt; see the notes after the results.", "structure": {"cell": {"a": 4.149, "c": 20.368}, "sites": [["In", "3a", 0, 0, 0], ["Al", "3a", 0, 0, 0.4989], ["As", "3a", 0, 0, 0.1293], ["As", "3a", 0, 0, 0.6186]], "relaxed_in": "r²SCAN+rVV10", "starting_structure": "a guess, made by putting other elements into another crystal's structure, and relaxing or resizing it with learned potentials"}, "values": {"host_band_gap_eV": 1.38, "stable_charges": [1, 0], "transition_levels": [{"charges": "+1/0", "above_valence_band_eV": 1.38, "below_conduction_band_eV": 0.0, "kind": "shallow donor"}]}, "ground_state": {"method": "r²SCAN+rVV10", "program": "our DFT code", "energy_above_hull_meV_per_atom": 25, "magnetic_order": "none"}, "notes_on_the_results": {"notes": ["VASP then ran HSE06 on three of the defect's structures and on the perfect cell, with the atoms held. Those are the states that were stable in r²SCAN or might become so, and the hybrid hasn't tested any other charge. The valence-band top is the perfect cell's highest level, moved by r²SCAN's step from its k-point to the true top, and the gap of 1.4 eV is HSE06's by our DFT code.", "As the Fermi level rises through the gap, the defect's charge goes from +1 to 0. (+1/0) is shallow: no deeper state of its electron was found, and a hydrogen-like model with a calculated band mass of 0.097 free-electron masses binds it by under 0.01 eV. No negative state was found to be stable in the gap (though the crossing (+1/−1) lies only 0.31 eV inside the conduction band).", "Counting from the valence-band top, the study from r²SCAN+rVV10's energies, in the same gap, has (+1/0) shallow, under 0.01 eV from the conduction-band bottom by a hydrogen-like model.", "At a charge of +1, it has 4 As at 2.58 to 2.64 Å, where In had 4 As at 2.59 to 2.63 Å.", "The remaining notes are on the crystal's structure and ground state.", "The crystal lies 25 meV per atom above another structure of this formula, one from Alexandria in space group I-42d.", "At its size, the gap in r²SCAN+rVV10 is typically 20 to 40% too narrow, by our tests, and can be under half the real one."]}, "run_times": {"this_property": ["Our DFT code, r²SCAN single point, 2 runs (4 atoms): 5 s (108 k-points) and 5 s (392 k-points) on 4 vCPUs (AMD EPYC).", "Our DFT code, r²SCAN single point with band energies, 3 runs (4 atoms): from 5 s (108 k-points, bands at 68 k-points) to 6 s (196 k-points, bands at 4 k-points) on 4 vCPUs (AMD EPYC), summing to 17 s.", "Our DFT code, HSE06 single point with band energies (4 atoms, 196 k-points, bands at 1 k-point): 26 s on 16 vCPUs (AMD EPYC).", "Our DFT code, r²SCAN DFPT Γ-point phonons, permittivity and Born charges with their ground state (4 atoms, 256 k-points, 1,372-point k-mesh for the density and further k-points of its own for the field's response): 38 s on 16 vCPUs (AMD EPYC).", "pydefect, finite-size charge corrections, 15 runs: 2 to 3 s each on 4 vCPUs (Intel Xeon), summing to 32 s.", "Its runs, timed or not, include those on the perfect crystal, and the semilocal search for the defect's structures."]}}